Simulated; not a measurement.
{"formula": "Ra3Y4O9", "space_group": "R32", "property": "spin–orbit splittings at the band edges", "method": {"name": "r²SCAN with spin–orbit coupling", "program": "dft", "known_error": "In our tests on 11 semiconductors with no atom heavier than tellurium, r²SCAN's split-off energies were typically 5% under the measured ones (in Carrier and Wei, arXiv:cond-mat/0403409), while its gaps are usually too narrow, and its spin splittings have had only one test against measurement (Sakano et al., arXiv:1205.3005)."}, "notes": ["The bands, and so the gap, were made self-consistent with spin–orbit coupling, with no atom moved.", "The remaining notes are on the crystal's structure and ground state.", "Nearly all the compounds of Ra from which the hull is built are copies of like elements' compounds, so a missing competing phase is likelier than usual.", "The gap in r²SCAN is typically 20 to 30% too narrow, by our tests."], "values": {"r²SCAN_gap_without_the_coupling_eV": 3.58, "r²SCAN_gap_with_the_coupling_eV": 3.58, "valence_top_at": "Γ", "conduction_bottom_at": "Γ", "valence_spin_splitting_meV": 0, "valence_spin_splitting_coefficient_α_eV_Å": "under 0.05", "conduction_spin_splitting_meV": 0, "conduction_spin_splitting_coefficient_α_eV_Å": "under 0.05"}, "structure": {"cell": {"a": 6.162, "c": 25.576}, "sites": [["Ra", "3a", 0, 0, 0], ["Ra", "6c", 0, 0, 0.4188], ["Y", "6c", 0, 0, 0.1571], ["Y", "6c", 0, 0, 0.2817], ["O", "9d", 0.5406, 0, 0], ["O", "18f", 0.0128, 0.4714, 0.4437]], "relaxed_in": "r²SCAN", "starting_structure": "a guess, made by putting other elements into another crystal's structure, with its cell estimated from like compounds, by learned potentials and a fit to DFT's volumes"}, "ground_state": {"method": "r²SCAN", "program": "dft", "energy_above_hull_meV_per_atom": 0, "magnetic_order": "none"}, "notes_on_the_results": {"notes": ["Without the coupling, neither edge is a threefold level that lies clear of the other bands, so no split-off energy is given.", "Spins at the valence edge: the band's two branches lie within 1 meV of each other. Near Γ they have no splitting that is linear in k, or one with a coefficient under 0.05 eV Å. The fit gives about 0.006, which is too small to be resolved here.", "Spins at the conduction edge: the band's two branches lie within 1 meV of each other. Near Γ they have no splitting that is linear in k, or one with a coefficient under 0.05 eV Å. The fit gives about 0.037, which is too small to be resolved here."]}, "run_times": {"this_property": ["r²SCAN+SOC single point with band energies (16 atoms, 32 k-points, with a search for the band edges over many further k-points): 3.1 min on 16 vCPUs (Intel Xeon)."]}}